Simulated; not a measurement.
{"formula": "KLi2BO3", "space_group": "Pnma", "property": "phonon spectrum", "method": {"name": "harmonic phonons by finite displacements in r²SCAN", "program": "The DFT code for the forces and phonopy 4.13 for the interpolation, with our own scripts for the force constants and sums", "known_error": "In our tests of r²SCAN on insulators without moments, the highest optical frequency at Γ, without any longitudinal shift, was typically 1.3% from the measured one (91 crystals) and the entropy at 298 K 1.2% (62), with nine in ten within about 6 and 4%, but one soft polar mode was 30% too low."}, "notes": ["The force constants are from frozen waves at 8 distinct wavevectors, on a superlattice that is at least 12 Å across.", "The LO–TO splitting is from Born charges and ε∞ found by perturbation theory with r²SCAN.", "The optical frequencies at Γ are without the shift of the longitudinal modes.", "The sums over the modes are given whether or not the crystal survives to each temperature, and leave out anharmonicity and thermal expansion.", "An instability between the calculated wavevectors could be missed, as could a weak one to a uniform strain.", "The Debye temperature is that of a Debye spectrum with the same mean frequency, and can lie far from the usual one, which rests on the sound waves.", "The dispersion's lines are in the reciprocal axes of the conventional cell, and run from Γ up to the wave that doubles the primitive cell. A point with * is interpolated, which is least sure for the lowest branches, and can make a real mode imaginary. At ζ = 0 the longitudinal modes have their shift for that direction.", "Wavevectors q are in the reciprocal axes of the conventional cell.", "The remaining notes are on the crystal's structure and ground state.", "The gap in r²SCAN is typically 20 to 30% too narrow, by our tests."], "caution": "Some of these results are doubtful; see the notes after them.", "structure": {"cell": {"a": 7.924, "b": 6.382, "c": 6.433}, "sites": [["K", "4c", 0.0061, 0.25, 0.1042], ["Li", "8d", 0.1402, 0.0398, 0.5344], ["B", "4c", 0.3454, 0.25, 0.8292], ["O", "4c", 0.4621, 0.25, 0.9924], ["O", "8d", 0.2111, 0.5597, 0.2571]], "relaxed_in": "r²SCAN", "starting_structure": "a measured one from the Crystallography Open Database"}, "values": {"has_imaginary_modes": null, "highest_frequency_cm-1": 1396, "optical_frequencies_at_gamma_cm-1": [37, 39, 53, 54, 76, 81, 91, 93, 97, 126, 129, 135, 139, 145, 146, 155, 169, 169, 180, 183, 199, 206, 213, 216, 228, 248, 262, 263, 263, 281, 286, 291, 301, 316, 327, 329, 347, 383, 399, 402, 406, 433, 445, 451, 463, 465, 479, 492, 510, 514, 526, 559, 562, 568, 576, 581, 593, 610, 614, 621, 643, 661, 670, 672, 698, 774, 774, 784, 785, 915, 921, 923, 925, 1201, 1221, 1238, 1246, 1280, 1296, 1319, 1333], "highest_longitudinal_frequency_at_gamma_cm-1": 1396, "frequencies_at_zone_boundary_cm-1": {"q = (0, 1/2, 0)": [21, 21, 43, 43, 64, 64, 92, 92, 113, 113, 115, 115, 127, 127, 131, 131, 151, 151, 158, 158, 179, 179, 200, 200, 208, 208, 213, 213, 253, 253, 259, 259, 289, 289, 291, 291, 330, 330, 339, 339, 386, 386, 397, 397, 449, 449, 454, 454, 495, 495, 503, 503, 535, 535, 572, 572, 574, 574, 597, 597, 603, 603, 619, 619, 671, 671, 687, 687, 774, 774, 782, 782, 921, 921, 922, 922, 1201, 1201, 1233, 1233, 1311, 1311, 1374, 1374], "q = (1/2, 1/2, 0)": [38, 38, 38, 38, 83, 83, 83, 83, 104, 104, 104, 104, 126, 126, 126, 126, 152, 152, 152, 152, 192, 192, 192, 192, 212, 212, 212, 212, 266, 266, 266, 266, 284, 284, 284, 284, 337, 337, 337, 337, 389, 389, 389, 389, 452, 452, 452, 452, 505, 505, 505, 505, 538, 538, 538, 538, 585, 585, 585, 585, 618, 618, 618, 618, 678, 678, 678, 678, 779, 779, 779, 779, 921, 921, 921, 921, 1218, 1218, 1218, 1218, 1338, 1338, 1338, 1338], "q = (1/2, 0, 0)": [39, 39, 44, 44, 57, 57, 80, 80, 96, 96, 113, 113, 117, 117, 131, 131, 147, 147, 167, 167, 170, 170, 191, 191, 191, 191, 228, 228, 251, 251, 264, 264, 286, 286, 311, 311, 324, 324, 335, 335, 388, 388, 414, 414, 432, 432, 463, 463, 471, 471, 511, 511, 536, 536, 549, 549, 572, 572, 592, 592, 607, 607, 652, 652, 660, 660, 685, 685, 778, 778, 788, 788, 917, 917, 925, 925, 1216, 1216, 1261, 1261, 1288, 1288, 1326, 1326], "q = (1/2, 0, 1/2)": [49, 49, 66, 66, 79, 79, 89, 89, 106, 106, 123, 123, 130, 130, 135, 135, 139, 139, 166, 166, 173, 173, 180, 180, 198, 198, 235, 235, 240, 240, 268, 268, 277, 277, 278, 278, 328, 328, 336, 336, 394, 394, 406, 406, 441, 441, 455, 455, 472, 472, 503, 503, 517, 517, 561, 561, 582, 582, 589, 589, 611, 611, 656, 656, 657, 657, 685, 685, 777, 777, 783, 783, 921, 921, 925, 925, 1236, 1236, 1245, 1245, 1304, 1304, 1308, 1308], "q = (0, 1/2, 1/2)": [55, 55, 65, 65, 83, 83, 102, 102, 117, 117, 123, 123, 135, 135, 145, 145, 149, 149, 159, 159, 164, 164, 188, 188, 210, 210, 212, 212, 244, 244, 269, 269, 279, 279, 282, 282, 330, 330, 338, 338, 383, 383, 397, 397, 452, 452, 458, 458, 492, 492, 515, 515, 529, 529, 541, 541, 577, 577, 593, 593, 600, 600, 634, 634, 673, 673, 691, 691, 774, 774, 783, 783, 922, 922, 922, 922, 1208, 1208, 1228, 1228, 1307, 1307, 1359, 1359], "q = (0, 0, 1/2)": [68, 68, 74, 74, 81, 81, 82, 82, 100, 100, 118, 118, 130, 130, 156, 156, 158, 158, 162, 162, 168, 168, 176, 176, 180, 180, 217, 217, 237, 237, 262, 262, 274, 274, 306, 306, 320, 320, 342, 342, 390, 390, 404, 404, 442, 442, 458, 458, 471, 471, 508, 508, 516, 516, 549, 549, 591, 591, 596, 596, 610, 610, 652, 652, 671, 671, 676, 676, 775, 775, 786, 786, 921, 921, 925, 925, 1215, 1215, 1267, 1267, 1298, 1298, 1314, 1314], "q = (1/2, 1/2, 1/2)": [74, 74, 74, 74, 95, 95, 95, 95, 117, 117, 117, 117, 138, 138, 138, 138, 154, 154, 154, 154, 172, 172, 172, 172, 216, 216, 216, 216, 246, 246, 246, 246, 284, 284, 284, 284, 338, 338, 338, 338, 390, 390, 390, 390, 453, 453, 453, 453, 503, 503, 503, 503, 539, 539, 539, 539, 580, 580, 580, 580, 616, 616, 616, 616, 684, 684, 684, 684, 779, 779, 779, 779, 922, 922, 922, 922, 1220, 1220, 1220, 1220, 1331, 1331, 1331, 1331]}, "dispersion_cm-1": {"(ζ, 0, 0)": {"ζ = 0": [0, 0, 0, 37, 39, 53, 54, 76, 81, 91, 93, 126, 129, 132, 135, 139, 146, 155, 162, 169, 169, 180, 183, 199, 206, 216, 219, 228, 248, 262, 263, 263, 281, 286, 293, 301, 316, 327, 329, 347, 383, 399, 406, 425, 433, 445, 451, 463, 465, 479, 492, 510, 514, 556, 559, 562, 568, 581, 582, 593, 614, 621, 630, 643, 661, 670, 672, 698, 774, 784, 785, 789, 915, 921, 923, 926, 1201, 1238, 1246, 1269, 1280, 1296, 1319, 1333], "ζ = 1/4*": [32, 32, 35, 48, 51, 57, 58, 72, 82, 90, 102, 124, 124, 128, 129, 144, 146, 146, 164, 168, 168, 182, 186, 194, 195, 206, 222, 237, 238, 260, 264, 264, 283, 286, 301, 308, 320, 327, 328, 344, 384, 396, 406, 421, 432, 437, 459, 463, 467, 476, 498, 515, 518, 550, 554, 557, 569, 579, 584, 596, 609, 612, 641, 648, 659, 668, 675, 694, 775, 782, 786, 789, 916, 919, 924, 926, 1206, 1229, 1253, 1267, 1282, 1293, 1321, 1331], "ζ = 1/2": [39, 39, 44, 44, 57, 57, 80, 80, 96, 96, 113, 113, 117, 117, 131, 131, 147, 147, 167, 167, 170, 170, 191, 191, 191, 191, 228, 228, 251, 251, 264, 264, 286, 286, 311, 311, 324, 324, 335, 335, 388, 388, 414, 414, 432, 432, 463, 463, 471, 471, 511, 511, 536, 536, 549, 549, 572, 572, 592, 592, 607, 607, 652, 652, 660, 660, 685, 685, 778, 778, 788, 788, 917, 917, 925, 925, 1216, 1216, 1261, 1261, 1288, 1288, 1326, 1326]}, "(0, ζ, 0)": {"ζ = 0": [0, 0, 0, 37, 39, 53, 54, 76, 81, 91, 97, 118, 126, 129, 135, 139, 145, 146, 155, 169, 180, 180, 183, 199, 206, 213, 216, 228, 248, 262, 263, 274, 281, 286, 291, 301, 316, 327, 329, 352, 383, 399, 402, 406, 433, 451, 456, 463, 465, 479, 510, 514, 526, 559, 562, 568, 576, 580, 581, 593, 610, 614, 621, 643, 661, 670, 672, 698, 774, 774, 784, 785, 915, 921, 923, 925, 1201, 1221, 1238, 1246, 1280, 1319, 1333, 1396], "ζ = 1/4*": [16, 37, 42, 44, 46, 60, 61, 88, 96, 99, 103, 123, 127, 129, 130, 132, 142, 152, 153, 172, 173, 183, 184, 199, 210, 211, 216, 223, 249, 258, 265, 267, 279, 285, 296, 301, 323, 323, 329, 353, 379, 396, 399, 403, 441, 452, 455, 457, 478, 485, 506, 518, 519, 552, 568, 571, 578, 579, 579, 596, 607, 614, 615, 631, 670, 672, 673, 695, 774, 774, 783, 784, 917, 921, 923, 924, 1200, 1212, 1233, 1241, 1293, 1318, 1348, 1391], "ζ = 1/2": [21, 21, 43, 43, 64, 64, 92, 92, 113, 113, 115, 115, 127, 127, 131, 131, 151, 151, 158, 158, 179, 179, 200, 200, 208, 208, 213, 213, 253, 253, 259, 259, 289, 289, 291, 291, 330, 330, 339, 339, 386, 386, 397, 397, 449, 449, 454, 454, 495, 495, 503, 503, 535, 535, 572, 572, 574, 574, 597, 597, 603, 603, 619, 619, 671, 671, 687, 687, 774, 774, 782, 782, 921, 921, 922, 922, 1201, 1201, 1233, 1233, 1311, 1311, 1374, 1374]}, "(0, 0, ζ)": {"ζ = 0": [0, 0, 0, 37, 50, 53, 54, 76, 81, 91, 93, 97, 126, 129, 135, 141, 145, 146, 155, 169, 169, 183, 199, 206, 211, 213, 216, 228, 248, 263, 263, 269, 281, 286, 291, 301, 316, 327, 329, 347, 383, 400, 402, 406, 433, 445, 451, 463, 465, 479, 492, 510, 514, 526, 559, 562, 576, 581, 593, 610, 611, 621, 643, 646, 661, 670, 672, 698, 774, 774, 784, 792, 915, 921, 923, 925, 1201, 1221, 1246, 1280, 1295, 1296, 1319, 1333], "ζ = 1/4*": [38, 50, 60, 68, 69, 77, 81, 81, 84, 89, 96, 99, 128, 130, 137, 141, 151, 153, 158, 165, 172, 181, 192, 193, 194, 200, 210, 230, 243, 252, 262, 271, 276, 282, 287, 310, 318, 322, 333, 347, 385, 396, 401, 407, 436, 448, 450, 462, 467, 476, 497, 511, 515, 523, 553, 556, 582, 586, 594, 604, 608, 621, 647, 655, 658, 670, 672, 692, 774, 775, 784, 790, 917, 922, 923, 926, 1206, 1221, 1251, 1285, 1286, 1301, 1313, 1327], "ζ = 1/2": [68, 68, 74, 74, 81, 81, 82, 82, 100, 100, 118, 118, 130, 130, 156, 156, 158, 158, 162, 162, 168, 168, 176, 176, 180, 180, 217, 217, 237, 237, 262, 262, 274, 274, 306, 306, 320, 320, 342, 342, 390, 390, 404, 404, 442, 442, 458, 458, 471, 471, 508, 508, 516, 516, 549, 549, 591, 591, 596, 596, 610, 610, 652, 652, 671, 671, 676, 676, 775, 775, 786, 786, 921, 921, 925, 925, 1215, 1215, 1267, 1267, 1298, 1298, 1314, 1314]}}, "density_of_states": {"bin_width_cm-1": 100, "percent_of_modes": [10, 19, 13, 9, 8, 12, 10, 5, 0, 5, 0, 0, 5, 4]}, "mean_frequency_cm-1": 468, "mean_frequency_by_element_cm-1": {"K": 121, "Li": 453, "B": 899, "O": 449}, "debye_temperature_of_the_mean_frequency_K": 897, "widest_gap_cm-1": 273, "branch_groups": [{"branches": 40, "range_cm-1": [0, 353], "kinetic_energy_percent": {"O": 50, "K": 30, "Li": 15}}, {"branches": 4, "range_cm-1": [379, 425], "kinetic_energy_percent": {"Li": 87}}, {"branches": 24, "range_cm-1": [432, 698], "kinetic_energy_percent": {"Li": 60, "O": 37}}, {"branches": 4, "range_cm-1": [774, 792], "kinetic_energy_percent": {"B": 79, "O": 19}}, {"branches": 4, "range_cm-1": [915, 927], "kinetic_energy_percent": {"O": 97}}, {"branches": 8, "range_cm-1": [1200, 1396], "kinetic_energy_percent": {"B": 73, "O": 26}}], "zero_point_energy_meV_per_atom": 86.9, "vibrational_free_energy_meV_per_atom": {"50 K": 87, "100 K": 85, "200 K": 75, "298 K": 60, "600 K": -21, "1000 K": -180}, "vibrational_entropy_J_per_K_mol_atoms": {"50 K": 1.8, "100 K": 5.4, "200 K": 12.5, "298 K": 18.5, "600 K": 32.1, "1000 K": 43.7}, "isochoric_heat_capacity_J_per_K_mol_atoms": {"50 K": 3.3, "100 K": 7.4, "200 K": 13.2, "298 K": 16.8, "600 K": 21.7, "1000 K": 23.6}, "isochoric_specific_heat_at_298_K_J_per_g_K": 1.05, "mean_on_site_force_constant_N_per_m": {"K": 41, "Li": 93, "B": 627, "O": 297}, "rms_displacement_along_one_axis_at_298_K_Å": null, "rms_displacement_along_one_axis_at_0_K_Å": null, "rms_displacement_by_axis_at_298_K_Å": null}, "ground_state": {"method": "r²SCAN", "program": "dft", "energy_above_hull_meV_per_atom": 0, "magnetic_order": "none"}, "notes_on_the_results": {"notes": ["The zone's boundary is listed only where a wave doubles the cell. The softest mode there has 61% of its kinetic energy on O and 28% on K. O moves furthest.", "A mode at Γ or on the zone's boundary is too soft, beside the calculation's noise, to be sure of its frequency or that it's real, so the displacements are unsettled and may be far off, and the sums at 50 to 200 K are less sure than the rest."]}, "run_times": {"this_property": ["r²SCAN single point, 25 runs (28 atoms, 32 k-points): 15 to 19 s each on 4 vCPUs (AMD EPYC), summing to 7.3 min.", "r²SCAN single point, 81 runs (56 atoms, 16 k-points): 11 to 18 s each on 16 vCPUs (AMD EPYC), summing to 19 min.", "r²SCAN DFPT permittivity and Born charges with their ground state (28 atoms, 36 k-points, further k-points of its own for the field's response): 13 s on 16 vCPUs (AMD EPYC).", "phonopy, phonon spectrum and thermal properties from given force constants (28 atoms): 6 s on 4 vCPUs (AMD EPYC).", "phonopy, phonon density of states from given force constants (28 atoms): 3 s on 4 vCPUs (AMD EPYC).", "phonopy, phonon dispersion from given force constants (28 atoms): 2 s on 4 vCPUs (AMD EPYC).", "Together these used 5.5 vCPU-hours."]}}